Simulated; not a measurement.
{"molecule": "AsH2Me", "what": "The cross section and rate for the ionisation of methylarsine by electrons, with its polarisability, in the gas", "formula": "CH5As", "ligands": {"Me": "methyl"}, "about": "Each species is calculated as one molecule in vacuum, in its lowest form found. Molecules are chosen to fill series, and some have never been made.", "series": ["The ions of MH2Me, in the gas", "The ions of AsH2X, in the gas", "The ions of AsHₙMe, in the gas", "The ions of AsH₃₋ₙMeₙ, in the gas"], "method": {"structure": "The lowest form found of the neutral, a singlet, from starts that the learned potential OrbMol-v2 proposed. It was relaxed in ωB97X-D3(BJ), in PySCF.", "cross_section": "The binary-encounter-Bethe (BEB) model of Kim and Rudd (Phys. Rev. A 50, 3954), a formula with no fitted constant, on the binding and kinetic energies of Hartree–Fock orbitals from PySCF 2.15.1. Those are in def2-TZVP. The level with the largest share (96%) of the orbital that ωB97X-D3(BJ)'s ion lacks is moved to ωB97M-V's vertical ionisation energy, as is any that lies above that, and the others keep Hartree–Fock's energies, which are often too deep. The rates depend strongly on those levels, so they're rougher than the peak. It's the total over all the ions that a collision gives, but leaves out excitation followed by autoionisation. Orbitals of like energies are listed together. Atoms beyond Ne have that basis uncontracted, and SBKJC core potentials, after Huo and Kim (Chem. Phys. Lett. 319, 576). Ionisation from those cores is left out.", "on_G₀W₀'s_levels": "The same sum, on ωB97X-D3(BJ)'s orbitals in that basis, with their binding energies from PySCF's G₀W₀ (density-fitted, by analytic continuation), and with no level moved. Each estimates a band of the photoelectron spectrum, without spin–orbit coupling, though beyond about 20 eV a real band often breaks up into satellites. Levels that DFT puts deeper than 40 eV only keep DFT's energies, and are marked so. A level's make-up is Löwdin's, in the free atoms' orbitals.", "dipole_and_polarisability": "ωB97M-V without its VV10 term, in PySCF, with all electrons in x2c-TZVPPall and diffuse functions. The polarisability is the electronic part alone, from the dipole in small static fields."}, "checks_against_measurements": ["On 13 measured peak cross sections of main-group molecules (etchants, CO2 and halides of Si, Ga, Ge and Sn), BEB on Hartree–Fock's levels is off by a mean of 1.54 Å² (20.6%), and it misses the limits that were set beforehand (20% in values, 50% in their differences, and 85% of those with the right sign). Its mean signed error is -9.8%, and its largest is 3.71 Å². Its differences between related molecules are 38% off, and 10 of the 11 that are clearly not zero have the right sign. On those 13, BEB on G₀W₀'s levels is off by 22.7%, and misses the limits too. On 7 more (alcohols, oxides of nitrogen and C2H2), which are too few to judge, the two are off by 12.5% and 20.6%, or 16.1% and 19.5% with a rough value for SiMe4.", "The rates, and the cross sections away from the peak, aren't checked.", "On 240 measured photoelectron bands up to 20 eV, of 50 small closed-shell molecules with no metal (matched in order), G₀W₀ is off by a mean of 0.24 eV (1.6%) and at most 1.0 eV, which passes the limit of 3% that was set beforehand. On 58 measured first bands of closed shells, many with heavy atoms, G₀W₀ is off by a mean of 0.15 eV (1.3%) and at most 0.5 eV, which passes the limit of 3% that was set beforehand. Radicals' aren't checked.", "On 16 measured polarisabilities (of hydrides, halides, three metallocenes and OsO4), ωB97M-V is off by a mean of 0.31 Å³ (3.6%), which passes the limit of 6% that was set beforehand, as do its trends. It had no case like this one, so this counts as unchecked."], "vertical_ionisation_energy_eV": {"ωB97M-V": 9.6, "PBE0-D3(BJ)": 9.57, "r²SCAN-D4": 9.57, "B2GP-PLYP-D3(BJ)": 9.59, "CCSD(T)": 9.65}, "Hartree–Fock_orbitals_[binding_eV,kinetic_eV,electrons]": [[9.7, 15.8, 2, "moved to the ionisation energy"], [12.4, 22.2, 2], [12.9, 17.1, 2], [15.6, 24.2, 4], [21.4, 15.5, 2], [26.3, 28.3, 2], [305.6, 435.9, 2]], "BEB_cross_section_Å²": {"10 eV": 0.0821, "12 eV": 0.511, "15 eV": 1.51, "20 eV": 3.41, "30 eV": 5.91, "50 eV": 7.62, "70 eV": 7.76, "100 eV": 7.28, "200 eV": 5.47, "500 eV": 3.07, "1000 eV": 1.83}, "its_peak": {"eV": 63, "Å²": 7.78}, "BEB_rate_coefficient_for_Maxwellian_electrons_m³_per_s": {"kT = 2 eV": {"value": 2.7e-16, "with_the_methods'_highest_and_lowest_ionisation_energies": [2.6e-16, 2.7e-16]}, "kT = 3 eV": {"value": 2e-15, "with_the_methods'_highest_and_lowest_ionisation_energies": [2e-15, 2.1e-15]}, "kT = 5 eV": {"value": 1.2e-14, "with_the_methods'_highest_and_lowest_ionisation_energies": [1.2e-14, 1.3e-14]}, "kT = 10 eV": {"value": 6e-14, "with_the_methods'_highest_and_lowest_ionisation_energies": [6e-14, 6.1e-14]}}, "on_G₀W₀'s_levels": {"G₀W₀_levels_[binding_eV,kinetic_eV,electrons,make-up]": [[9.7, 16.4, 2, "67% As 4p"], [12.0, 22.7, 2, "41% C 2p, 32% As 4p"], [12.5, 17.9, 2, "56% H 1s, 35% As 4p"], [14.8, 24.1, 4, "54% C 2p, 35% H 1s"], [19.5, 17.6, 2, "42% As 4s, 32% H 1s"], [23.1, 27.2, 2, "43% C 2s, 33% H 1s"], [279.6, 435.5, 2, "99% C 1s", "DFT's"]], "BEB_cross_section_Å²": {"10 eV": 0.0614, "12 eV": 0.474, "15 eV": 1.6, "20 eV": 3.67, "30 eV": 6.38, "50 eV": 8.14, "70 eV": 8.25, "100 eV": 7.72, "200 eV": 5.78, "500 eV": 3.24, "1000 eV": 1.92}, "its_peak": {"eV": 62, "Å²": 8.29}, "BEB_rate_coefficient_for_Maxwellian_electrons_m³_per_s": {"kT = 2 eV": 2.7e-16, "kT = 3 eV": 2.1e-15, "kT = 5 eV": 1.3e-14, "kT = 10 eV": 6.5e-14}, "agreement": "Its first level, at 9.69 eV, is 1% above ωB97M-V's vertical ionisation energy. Its peak is 7% above that on Hartree–Fock's levels, and its rate at kT = 3 eV is 5% above theirs."}, "in_ωB97M-V": {"dipole_moment_D": 0.83, "mean_polarisability_Å³": 7.15}, "atoms_in_ωB97X-D3(BJ)_Å": "As 0.000 0.000 0.000; H 1.413 0.474 0.291; H 0.218 0.044 -1.503; C 0.371 -1.921 0.213; H -0.482 -2.485 -0.167; H 1.273 -2.231 -0.313; H 0.479 -2.138 1.276", "run_times": ["ωB97X-D3(BJ) relaxations of a neutral species, with its vibrations, and its single points in four functionals and with spin–orbit coupling, and its ions at that structure, its Hartree–Fock orbitals and its dipole in small fields, in PySCF (7 atoms): 163 s on 4 vCPUs (AMD EPYC).", "ωB97X-D3(BJ) single points of a neutral and its cation, with the neutral's Hartree–Fock orbitals and G0W0 levels, in PySCF (7 atoms): 17 s on 4 vCPUs (AMD EPYC)."]}